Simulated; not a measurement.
{"material": "monolayer PdSe₂ on Ru(10-11)", "family": "contacts to monolayer semiconductors", "design": {"channel": "PdSe2", "contact": "Ru", "face": "(10-11)"}, "system": "monolayer PdSe₂ on Ru(10-11)", "channel": "PdSe₂", "contact": "Ru", "contact_structure": "hcp", "contact_face": "(10-11)", "method": "One unstrained sheet on a slab of the contact, relaxed in r²SCAN+rVV10 by our DFT code, with 0.1 eV of Gaussian smearing, from a structure that the learned potential PET-MAD had chosen and relaxed. The free sheet's HSE06 band edges, with spin–orbit shifts from r²SCAN in VASP, are placed by the electrostatic potential at the sheet's innermost atoms. The values are the cells' weighted mean.", "check_against_measurements": {"summary": "Against published spectra of 18 monolayers on clean conductors (such as those of Bruix et al.), hole barriers were 0.20 eV off (root mean square, and 0.64 at worst), and the change from one channel to another 0.13 eV off, while three monolayer transistors' electron barriers (Xing et al. and Liu et al.) were 0.16 to 0.63 eV under the calculated ones. The change from one contact to another is much less sure: in those spectra it was 0.23 eV off, no better than predicting no change (0.20), and in devices, mostly of thicker flakes that were calculated as one sheet, it was 0.34 eV off against 0.42, a gain that rests on one laboratory's series, with only 5 of 14 large calculated changes measured at half their size or more. One more measured contact gave no result, as its relaxation didn't settle. A later comparison, with one spectrum each of MoSSe, WSSe, PtTe₂, phosphorene, arsenene and PbI₂ (such as that of Sakano et al.), was worse: their hole barriers were 0.38 eV off (0.73 for phosphorene), and a change of channel 0.41 eV, against 0.73 for predicting none. Beyond those, only the dichalcogenides of Mo and W, PtSe₂, InSe and GaSe were compared. The other properties, the metallic compounds and most of the other contacts weren't.", "properties": {"electron barrier": {"bar": "missed, with an error of 0.23 eV in a change of contact in spectra, against 0.20 for predicting no change, though it met the bar in devices and, over all the spectra, for a change of channel", "least_change_taken_as_resolved": "0.45 eV"}, "hole barrier": {"bar": "missed, with an error of 0.23 eV in a change of contact in spectra, against 0.20 for predicting no change, though it met the bar in devices and, over all the spectra, for a change of channel", "least_change_taken_as_resolved": "0.45 eV"}}, "failed": {"a barrier's change between two contacts, against spectra": "an error in a change of 0.23 eV, against a bar of 0.40 and 0.20 for predicting no change, though it beat that against devices"}}, "limits": "This is an ideal, clean and static contact to an undoped sheet, unlike a metal that is evaporated straight onto one. The free sheet's edges are moved rigidly, which leaves out the contact's screening of the gap and the mixing of their states. Barriers read from transistors can be far lower. Only pure Fe, Co and Ni have spin, and no charge density wave is looked for, though a contact's free top layer can relax into one. The sheet can shift one thin slab's work function by up to about 0.3 eV.", "caution": "Some of these results are doubtful; see the notes after them.", "definitions": "The electron barrier is the sheet's conduction edge less the Fermi level, and the hole barrier the Fermi level less its valence edge. The spacing is between the two facing planes of atoms. The work of separation parts the two without letting either relax.", "free_sheet": {"structure": "pentagonal", "lattice_A": [5.642, 5.847], "ionisation_energy_eV": 5.971, "electron_affinity_eV": 3.726}, "values": {"electron_barrier_eV": 1.35, "hole_barrier_eV": 0.895, "work_function_of_slab_underside_eV": 5.092, "vacuum_level_change_on_adding_sheet_eV": 0.174, "rigid_work_of_separation_J_per_m2": 4.298, "spacing_between_outer_planes_A": 1.744}, "cells": [{"contact_thickness": "10 planes", "contact_strains": [-0.008, -0.0224], "area_A2": 164.92, "weight": 0.5, "values": {"electron_barrier_eV": 1.373, "hole_barrier_eV": 0.872, "work_function_of_slab_underside_eV": 5.094, "vacuum_level_change_on_adding_sheet_eV": 0.203, "rigid_work_of_separation_J_per_m2": 4.356, "spacing_between_outer_planes_A": 1.7}, "largest_force_eV_per_A": 0.031, "structure_from_learned_potential": {"cell_A": [[5.642, 5.847, 0.0], [-16.925, 11.693, 0.0], [0.0, 0.0, 26.823]], "symbols": ["Se", "Se", "Pd", "Pd", "Se", "Se", "Se", "Se", "Pd", "Pd", "Se", "Se", "Se", "Se", "Pd", "Pd", "Se", "Se", "Se", "Se", "Pd", "Pd", "Se", "Se", "Se", "Se", "Pd", "Pd", "Se", "Se", "Ru", "Ru", "Ru", "Ru", "Ru", "Ru", "Ru", "Ru", "Ru", "Ru", "Ru", "Ru", "Ru", "Ru", "Ru", "Ru", "Ru", "Ru", "Ru", "Ru", "Ru", "Ru", "Ru", "Ru", "Ru", "Ru", "Ru", "Ru", "Ru", "Ru", "Ru", "Ru", "Ru", "Ru", "Ru", "Ru", "Ru", "Ru", "Ru", "Ru", "Ru", "Ru", "Ru", "Ru", "Ru", "Ru", "Ru", "Ru", "Ru", "Ru", "Ru", "Ru", "Ru", "Ru", "Ru", "Ru", "Ru", "Ru", "Ru", "Ru", "Ru", "Ru", "Ru", "Ru", "Ru", "Ru", "Ru", "Ru", "Ru", "Ru", "Ru", "Ru", "Ru", "Ru", "Ru", "Ru", "Ru", "Ru", "Ru", "Ru", "Ru", "Ru", "Ru", "Ru", "Ru", "Ru", "Ru", "Ru", "Ru", "Ru", "Ru", "Ru", "Ru", "Ru", "Ru", "Ru", "Ru", "Ru", "Ru", "Ru", "Ru", "Ru", "Ru", "Ru", "Ru", "Ru", "Ru", "Ru", "Ru", "Ru", "Ru", "Ru", "Ru", "Ru", "Ru", "Ru", "Ru", "Ru", "Ru", "Ru", "Ru", "Ru", "Ru", "Ru", "Ru", "Ru", "Ru", "Ru", "Ru", "Ru"], "positions_A": [[-21.975, 27.621, 18.886], [-21.203, 30.397, 19.354], [-20.126, 28.704, 17.65], [-16.197, 31.165, 17.996], [-19.368, 32.123, 17.01], [-17.577, 29.243, 17.273], [-15.927, 21.505, 19.815], [-15.694, 23.92, 19.624], [-14.355, 22.375, 18.153], [-11.091, 26.179, 17.773], [-14.345, 25.877, 17.411], [-12.343, 23.621, 17.033], [-15.717, 27.699, 19.823], [-14.87, 29.853, 19.629], [-14.736, 28.38, 17.565], [-11.177, 31.116, 17.72], [-13.724, 32.176, 17.519], [-11.987, 28.673, 17.045], [-10.298, 15.277, 19.739], [-9.683, 18.723, 19.75], [-9.831, 16.836, 17.794], [-5.182, 20.053, 17.471], [-7.852, 19.948, 17.093], [-6.961, 17.174, 17.402], [-10.538, 20.961, 19.577], [-9.9, 24.3, 18.893], [-9.412, 22.153, 17.743], [-5.596, 25.193, 17.85], [-7.78, 26.14, 17.251], [-6.817, 22.998, 17.53], [3.03, 5.459, 15.499], [-1.766, 9.494, 15.567], [0.482, 5.014, 15.487], [-6.45, 13.541, 15.553], [-4.376, 9.043, 15.504], [-2.202, 4.529, 15.494], [0.047, 0.065, 15.514], [-9.181, 13.044, 15.514], [-6.887, 8.593, 15.471], [-4.744, 4.108, 15.496], [-11.71, 12.617, 15.518], [-9.527, 8.155, 15.524], [-14.345, 12.213, 15.612], [2.542, 7.955, 15.14], [-7.875, 6.185, 15.209], [-0.032, 7.573, 15.214], [-12.632, 10.222, 15.23], [-4.801, 11.572, 15.201], [-2.657, 7.064, 15.245], [-0.462, 2.592, 15.199], [-9.612, 15.628, 15.24], [-7.44, 11.122, 15.177], [-5.25, 6.638, 15.176], [-12.182, 15.179, 15.221], [-10.018, 10.66, 15.175], [2.088, 3.07, 15.186], [4.139, 6.716, 13.481], [-6.277, 4.917, 13.481], [1.535, 6.266, 13.481], [-11.05, 8.964, 13.481], [-3.239, 10.314, 13.481], [-1.069, 5.816, 13.481], [1.101, 1.319, 13.481], [-8.012, 14.361, 13.481], [-5.843, 9.864, 13.481], [-3.673, 5.366, 13.481], [-10.616, 13.911, 13.481], [-8.446, 9.414, 13.481], [-13.22, 13.462, 13.481], [-1.97, 3.413, 13.152], [-6.744, 7.46, 13.152], [1.067, 8.809, 13.152], [-11.518, 11.508, 13.152], [-9.348, 7.01, 13.152], [-1.536, 8.36, 13.152], [0.633, 3.862, 13.152], [-14.122, 11.058, 13.152], [-6.31, 12.407, 13.152], [-4.14, 7.91, 13.152], [-11.084, 16.455, 13.152], [-8.914, 11.958, 13.152], [3.237, 4.312, 13.152], [-0.402, 2.188, 11.392], [-5.176, 6.236, 11.392], [2.636, 7.585, 11.392], [-9.949, 10.283, 11.392], [-7.78, 5.786, 11.392], [0.032, 7.135, 11.392], [2.202, 2.638, 11.392], [-12.553, 9.834, 11.392], [-4.742, 11.183, 11.392], [-2.572, 6.685, 11.392], [-9.515, 15.23, 11.392], [-7.346, 10.733, 11.392], [-12.119, 14.781, 11.392], [-0.87, 4.731, 11.066], [-5.643, 8.779, 11.066], [-3.473, 4.282, 11.066], [-10.417, 12.827, 11.066], [-8.247, 8.329, 11.066], [-0.436, 9.678, 11.066], [1.734, 5.181, 11.066], [-13.021, 12.377, 11.066], [-10.851, 7.88, 11.066], [-3.04, 9.229, 11.066], [-15.624, 11.927, 11.066], [-7.813, 13.276, 11.066], [4.338, 5.631, 11.066], [0.699, 3.507, 9.29], [-4.075, 7.554, 9.29], [-1.905, 3.057, 9.29], [-8.849, 11.602, 9.29], [-6.679, 7.105, 9.29], [1.133, 8.454, 9.29], [3.302, 3.957, 9.29], [-11.452, 11.152, 9.29], [-9.282, 6.655, 9.29], [-1.471, 8.004, 9.29], [-14.056, 10.703, 9.29], [-6.245, 12.052, 9.29], [-11.018, 16.099, 9.29], [0.231, 6.05, 8.989], [-4.542, 10.098, 8.989], [-2.373, 5.6, 8.989], [-9.316, 14.146, 8.989], [-7.146, 9.648, 8.989], [-4.976, 5.151, 8.989], [2.835, 6.5, 8.989], [-11.92, 13.696, 8.989], [-9.75, 9.198, 8.989], [-1.939, 10.548, 8.989], [-14.524, 13.246, 8.989], [-12.354, 8.749, 8.989], [-0.203, 1.103, 8.989], [1.8, 4.826, 7.266], [-2.974, 8.873, 7.266], [-0.804, 4.376, 7.266], [-7.748, 12.921, 7.266], [-5.578, 8.424, 7.266], [-3.408, 3.926, 7.266], [4.403, 5.275, 7.266], [-10.352, 12.471, 7.266], [-8.182, 7.974, 7.266], [-0.37, 9.323, 7.266], [-12.955, 12.021, 7.266], [-10.786, 7.524, 7.266], [-15.559, 11.572, 7.266], [1.332, 7.369, 7.0], [-3.442, 11.417, 7.0], [-1.272, 6.919, 7.0], [-13.857, 9.618, 7.0], [-6.045, 10.967, 7.0], [-3.876, 6.47, 7.0], [-1.706, 1.972, 7.0], [-10.819, 15.015, 7.0], [-8.649, 10.517, 7.0], [-6.479, 6.02, 7.0], [-13.423, 14.565, 7.0], [-11.253, 10.068, 7.0], [0.898, 2.422, 7.0]]}, "structure_after_dft": {"cell_A": [[5.642, 5.847, 0.0], [-16.925, 11.693, 0.0], [0.0, 0.0, 26.823]], "symbols": ["Se", "Se", "Pd", "Pd", "Se", "Se", "Se", "Se", "Pd", "Pd", "Se", "Se", "Se", "Se", "Pd", "Pd", "Se", "Se", "Se", "Se", "Pd", "Pd", "Se", "Se", "Se", "Se", "Pd", "Pd", "Se", "Se", "Ru", "Ru", "Ru", "Ru", "Ru", "Ru", "Ru", "Ru", "Ru", "Ru", "Ru", "Ru", "Ru", "Ru", "Ru", "Ru", "Ru", "Ru", "Ru", "Ru", "Ru", "Ru", "Ru", "Ru", "Ru", "Ru", "Ru", "Ru", "Ru", "Ru", "Ru", "Ru", "Ru", "Ru", "Ru", "Ru", "Ru", "Ru", "Ru", "Ru", "Ru", "Ru", "Ru", "Ru", "Ru", "Ru", "Ru", "Ru", "Ru", "Ru", "Ru", "Ru", "Ru", "Ru", "Ru", "Ru", "Ru", "Ru", "Ru", "Ru", "Ru", "Ru", "Ru", "Ru", "Ru", "Ru", "Ru", "Ru", "Ru", "Ru", "Ru", "Ru", "Ru", "Ru", "Ru", "Ru", "Ru", "Ru", "Ru", "Ru", "Ru", "Ru", "Ru", "Ru", "Ru", "Ru", "Ru", "Ru", "Ru", "Ru", "Ru", "Ru", "Ru", "Ru", "Ru", "Ru", "Ru", "Ru", "Ru", "Ru", "Ru", "Ru", "Ru", "Ru", "Ru", "Ru", "Ru", "Ru", "Ru", "Ru", "Ru", "Ru", "Ru", "Ru", "Ru", "Ru", "Ru", "Ru", "Ru", "Ru", "Ru", "Ru", "Ru", "Ru", "Ru", "Ru", "Ru", "Ru", "Ru", "Ru"], "positions_A": [[-21.962, 27.135, 19.201], [-21.333, 30.659, 19.727], [-20.971, 29.151, 17.749], [-15.548, 30.941, 18.118], [-19.428, 32.109, 17.024], [-17.416, 29.455, 17.232], [-15.977, 21.434, 19.75], [-15.598, 23.778, 19.58], [-14.31, 22.195, 18.108], [-11.053, 26.014, 17.676], [-14.18, 25.851, 17.36], [-12.348, 23.566, 17.042], [-16.249, 27.293, 19.469], [-14.878, 29.248, 19.764], [-14.854, 28.333, 17.474], [-11.04, 31.103, 17.719], [-14.018, 32.889, 17.084], [-12.027, 28.778, 17.046], [-10.357, 15.46, 19.768], [-9.576, 18.59, 19.681], [-9.485, 16.803, 17.792], [-5.15, 20.141, 17.528], [-7.784, 19.609, 17.021], [-6.416, 16.898, 17.472], [-10.579, 20.754, 19.535], [-9.59, 24.311, 18.704], [-9.539, 22.09, 17.736], [-4.867, 25.265, 17.418], [-7.565, 25.98, 17.259], [-6.805, 22.511, 17.354], [2.99, 5.44, 15.501], [-1.725, 9.461, 15.533], [0.473, 4.978, 15.468], [-6.474, 13.526, 15.468], [-4.368, 9.002, 15.486], [-2.22, 4.506, 15.486], [0.008, 0.047, 15.461], [-9.174, 13.038, 15.481], [-6.862, 8.549, 15.473], [-4.752, 4.073, 15.502], [-11.714, 12.622, 15.534], [-9.562, 8.105, 15.471], [-14.407, 12.163, 15.502], [2.561, 7.951, 15.162], [-7.868, 6.171, 15.214], [-0.01, 7.526, 15.174], [-12.609, 10.21, 15.235], [-4.822, 11.54, 15.172], [-2.637, 7.06, 15.219], [-0.501, 2.559, 15.157], [-9.606, 15.602, 15.214], [-7.414, 11.114, 15.198], [-5.24, 6.61, 15.17], [-12.201, 15.194, 15.239], [-10.021, 10.656, 15.174], [2.099, 3.035, 15.204], [4.139, 6.716, 13.485], [-6.277, 4.917, 13.485], [1.535, 6.266, 13.485], [-11.05, 8.964, 13.485], [-3.239, 10.314, 13.485], [-1.069, 5.816, 13.485], [1.101, 1.319, 13.485], [-8.012, 14.361, 13.485], [-5.843, 9.864, 13.485], [-3.673, 5.366, 13.485], [-10.616, 13.911, 13.485], [-8.446, 9.414, 13.485], [-13.22, 13.462, 13.485], [-1.97, 3.413, 13.141], [-6.744, 7.46, 13.141], [1.067, 8.809, 13.141], [-11.518, 11.508, 13.141], [-9.348, 7.01, 13.141], [-1.536, 8.36, 13.141], [0.633, 3.862, 13.141], [-14.122, 11.058, 13.141], [-6.31, 12.407, 13.141], [-4.14, 7.91, 13.141], [-11.084, 16.455, 13.141], [-8.914, 11.958, 13.141], [3.237, 4.312, 13.141], [-0.402, 2.188, 11.402], [-5.176, 6.236, 11.402], [2.636, 7.585, 11.402], [-9.949, 10.283, 11.402], [-7.78, 5.786, 11.402], [0.032, 7.135, 11.402], [2.202, 2.638, 11.402], [-12.553, 9.834, 11.402], [-4.742, 11.183, 11.402], [-2.572, 6.685, 11.402], [-9.515, 15.23, 11.402], [-7.346, 10.733, 11.402], [-12.119, 14.781, 11.402], [-0.87, 4.731, 11.074], [-5.643, 8.779, 11.074], [-3.473, 4.282, 11.074], [-10.417, 12.827, 11.074], [-8.247, 8.329, 11.074], [-0.436, 9.678, 11.074], [1.734, 5.181, 11.074], [-13.021, 12.377, 11.074], [-10.851, 7.88, 11.074], [-3.04, 9.229, 11.074], [-15.624, 11.927, 11.074], [-7.813, 13.276, 11.074], [4.338, 5.631, 11.074], [0.699, 3.507, 9.309], [-4.075, 7.554, 9.309], [-1.905, 3.057, 9.309], [-8.849, 11.602, 9.309], [-6.679, 7.105, 9.309], [1.133, 8.454, 9.309], [3.302, 3.957, 9.309], [-11.452, 11.152, 9.309], [-9.282, 6.655, 9.309], [-1.471, 8.004, 9.309], [-14.056, 10.703, 9.309], [-6.245, 12.052, 9.309], [-11.018, 16.099, 9.309], [0.231, 6.05, 8.997], [-4.542, 10.098, 8.997], [-2.373, 5.6, 8.997], [-9.316, 14.146, 8.997], [-7.146, 9.648, 8.997], [-4.976, 5.151, 8.997], [2.835, 6.5, 8.997], [-11.92, 13.696, 8.997], [-9.75, 9.198, 8.997], [-1.939, 10.548, 8.997], [-14.524, 13.246, 8.997], [-12.354, 8.749, 8.997], [-0.203, 1.103, 8.997], [1.8, 4.826, 7.307], [-2.974, 8.873, 7.307], [-0.804, 4.376, 7.307], [-7.748, 12.921, 7.307], [-5.578, 8.424, 7.307], [-3.408, 3.926, 7.307], [4.403, 5.275, 7.307], [-10.352, 12.471, 7.307], [-8.182, 7.974, 7.307], [-0.37, 9.323, 7.307], [-12.955, 12.021, 7.307], [-10.786, 7.524, 7.307], [-15.559, 11.572, 7.307], [1.332, 7.369, 7.025], [-3.442, 11.417, 7.025], [-1.272, 6.919, 7.025], [-13.857, 9.618, 7.025], [-6.045, 10.967, 7.025], [-3.876, 6.47, 7.025], [-1.706, 1.972, 7.025], [-10.819, 15.015, 7.025], [-8.649, 10.517, 7.025], [-6.479, 6.02, 7.025], [-13.423, 14.565, 7.025], [-11.253, 10.068, 7.025], [0.898, 2.422, 7.025]]}}, {"contact_thickness": "12 planes", "contact_strains": [-0.008, -0.0224], "area_A2": 164.92, "weight": 0.5, "values": {"electron_barrier_eV": 1.326, "hole_barrier_eV": 0.919, "work_function_of_slab_underside_eV": 5.09, "vacuum_level_change_on_adding_sheet_eV": 0.146, "rigid_work_of_separation_J_per_m2": 4.239, "spacing_between_outer_planes_A": 1.788}, "largest_force_eV_per_A": 0.036, "structure_from_learned_potential": {"cell_A": [[5.642, 5.847, 0.0], [-16.925, 11.693, 0.0], [0.0, 0.0, 28.902]], "symbols": ["Se", "Se", "Pd", "Pd", "Se", "Se", "Se", "Se", "Pd", "Pd", "Se", "Se", "Se", "Se", "Pd", "Pd", "Se", "Se", "Se", "Se", "Pd", "Pd", "Se", "Se", "Se", "Se", "Pd", "Pd", "Se", "Se", "Ru", "Ru", "Ru", "Ru", "Ru", "Ru", "Ru", "Ru", "Ru", "Ru", "Ru", "Ru", "Ru", "Ru", "Ru", "Ru", "Ru", "Ru", "Ru", "Ru", "Ru", "Ru", "Ru", "Ru", "Ru", "Ru", "Ru", "Ru", "Ru", "Ru", "Ru", "Ru", "Ru", "Ru", "Ru", "Ru", "Ru", "Ru", "Ru", "Ru", "Ru", "Ru", "Ru", "Ru", "Ru", "Ru", "Ru", "Ru", "Ru", "Ru", "Ru", "Ru", "Ru", "Ru", "Ru", "Ru", "Ru", "Ru", "Ru", "Ru", "Ru", "Ru", "Ru", "Ru", "Ru", "Ru", "Ru", "Ru", "Ru", "Ru", "Ru", "Ru", "Ru", "Ru", "Ru", "Ru", "Ru", "Ru", "Ru", "Ru", "Ru", "Ru", "Ru", "Ru", "Ru", "Ru", "Ru", "Ru", "Ru", "Ru", "Ru", "Ru", "Ru", "Ru", "Ru", "Ru", "Ru", "Ru", "Ru", "Ru", "Ru", "Ru", "Ru", "Ru", "Ru", "Ru", "Ru", "Ru", "Ru", "Ru", "Ru", "Ru", "Ru", "Ru", "Ru", "Ru", "Ru", "Ru", "Ru", "Ru", "Ru", "Ru", "Ru", "Ru", "Ru", "Ru", "Ru", "Ru", "Ru", "Ru", "Ru", "Ru", "Ru", "Ru", "Ru", "Ru", "Ru", "Ru", "Ru", "Ru", "Ru", "Ru", "Ru", "Ru", "Ru", "Ru", "Ru", "Ru", "Ru", "Ru", "Ru", "Ru", "Ru", "Ru", "Ru", "Ru"], "positions_A": [[-22.003, 27.42, 20.731], [-21.248, 30.305, 21.462], [-20.128, 28.668, 19.723], [-15.79, 30.914, 20.078], [-19.385, 32.122, 19.076], [-17.646, 29.339, 19.368], [-16.076, 21.521, 21.902], [-15.705, 23.913, 21.715], [-14.376, 22.338, 20.308], [-11.172, 26.107, 19.825], [-14.326, 25.849, 19.474], [-12.36, 23.606, 19.135], [-15.98, 27.44, 21.814], [-14.771, 29.466, 21.836], [-14.824, 28.305, 19.636], [-11.17, 31.194, 19.846], [-13.612, 32.137, 19.687], [-11.963, 28.686, 19.111], [-10.347, 15.183, 21.83], [-9.655, 18.802, 21.756], [-9.805, 16.84, 19.914], [-5.155, 19.98, 19.578], [-7.93, 20.009, 19.2], [-7.032, 17.211, 19.464], [-10.63, 20.955, 21.567], [-9.872, 24.348, 20.992], [-9.417, 22.212, 19.843], [-5.677, 25.157, 19.867], [-7.864, 26.11, 19.355], [-6.795, 22.916, 19.593], [3.022, 5.46, 17.566], [-1.764, 9.493, 17.648], [0.47, 5.02, 17.569], [-6.45, 13.542, 17.612], [-4.379, 9.048, 17.578], [-2.213, 4.53, 17.586], [0.039, 0.074, 17.585], [-9.184, 13.036, 17.584], [-6.901, 8.593, 17.553], [-4.75, 4.105, 17.583], [-11.705, 12.612, 17.581], [-9.523, 8.159, 17.57], [-14.349, 12.232, 17.7], [2.541, 7.956, 17.213], [-7.875, 6.18, 17.296], [-0.034, 7.572, 17.274], [-12.641, 10.23, 17.296], [-4.81, 11.572, 17.29], [-2.66, 7.068, 17.306], [-0.471, 2.597, 17.261], [-9.614, 15.633, 17.318], [-7.439, 11.116, 17.252], [-5.251, 6.647, 17.252], [-12.186, 15.172, 17.336], [-10.027, 10.647, 17.257], [2.076, 3.075, 17.25], [4.139, 6.716, 15.56], [-6.277, 4.917, 15.56], [1.535, 6.266, 15.56], [-11.05, 8.964, 15.56], [-3.239, 10.314, 15.56], [-1.069, 5.816, 15.56], [1.101, 1.319, 15.56], [-8.012, 14.361, 15.56], [-5.843, 9.864, 15.56], [-3.673, 5.366, 15.56], [-10.616, 13.911, 15.56], [-8.446, 9.414, 15.56], [-13.22, 13.462, 15.56], [-1.97, 3.413, 15.23], [-6.744, 7.46, 15.23], [1.067, 8.809, 15.23], [-11.518, 11.508, 15.23], [-9.348, 7.01, 15.23], [-1.536, 8.36, 15.23], [0.633, 3.862, 15.23], [-14.122, 11.058, 15.23], [-6.31, 12.407, 15.23], [-4.14, 7.91, 15.23], [-11.084, 16.455, 15.23], [-8.914, 11.958, 15.23], [3.237, 4.312, 15.23], [-0.402, 2.188, 13.466], [-5.176, 6.236, 13.466], [2.636, 7.585, 13.466], [-9.949, 10.283, 13.466], [-7.78, 5.786, 13.466], [0.032, 7.135, 13.466], [2.202, 2.638, 13.466], [-12.553, 9.834, 13.466], [-4.742, 11.183, 13.466], [-2.572, 6.685, 13.466], [-9.515, 15.23, 13.466], [-7.346, 10.733, 13.466], [-12.119, 14.781, 13.466], [-0.87, 4.731, 13.136], [-5.643, 8.779, 13.136], [-3.473, 4.282, 13.136], [-10.417, 12.827, 13.136], [-8.247, 8.329, 13.136], [-0.436, 9.678, 13.136], [1.734, 5.181, 13.136], [-13.021, 12.377, 13.136], [-10.851, 7.88, 13.136], [-3.04, 9.229, 13.136], [-15.624, 11.927, 13.136], [-7.813, 13.276, 13.136], [4.338, 5.631, 13.136], [0.699, 3.507, 11.399], [-4.075, 7.554, 11.399], [-1.905, 3.057, 11.399], [-8.849, 11.602, 11.399], [-6.679, 7.105, 11.399], [1.133, 8.454, 11.399], [3.302, 3.957, 11.399], [-11.452, 11.152, 11.399], [-9.282, 6.655, 11.399], [-1.471, 8.004, 11.399], [-14.056, 10.703, 11.399], [-6.245, 12.052, 11.399], [-11.018, 16.099, 11.399], [0.231, 6.05, 11.066], [-4.542, 10.098, 11.066], [-2.373, 5.6, 11.066], [-9.316, 14.146, 11.066], [-7.146, 9.648, 11.066], [-4.976, 5.151, 11.066], [2.835, 6.5, 11.066], [-11.92, 13.696, 11.066], [-9.75, 9.198, 11.066], [-1.939, 10.548, 11.066], [-14.524, 13.246, 11.066], [-12.354, 8.749, 11.066], [-0.203, 1.103, 11.066], [1.8, 4.826, 9.288], [-2.974, 8.873, 9.288], [-0.804, 4.376, 9.288], [-7.748, 12.921, 9.288], [-5.578, 8.424, 9.288], [-3.408, 3.926, 9.288], [4.403, 5.275, 9.288], [-10.352, 12.471, 9.288], [-8.182, 7.974, 9.288], [-0.37, 9.323, 9.288], [-12.955, 12.021, 9.288], [-10.786, 7.524, 9.288], [-15.559, 11.572, 9.288], [1.332, 7.369, 8.989], [-3.442, 11.417, 8.989], [-1.272, 6.919, 8.989], [-13.857, 9.618, 8.989], [-6.045, 10.967, 8.989], [-3.876, 6.47, 8.989], [-1.706, 1.972, 8.989], [-10.819, 15.015, 8.989], [-8.649, 10.517, 8.989], [-6.479, 6.02, 8.989], [-13.423, 14.565, 8.989], [-11.253, 10.068, 8.989], [0.898, 2.422, 8.989], [2.9, 6.144, 7.268], [-1.873, 10.192, 7.268], [0.296, 5.695, 7.268], [-6.647, 14.24, 7.268], [-4.477, 9.742, 7.268], [-2.307, 5.245, 7.268], [-0.137, 0.748, 7.268], [-9.251, 13.79, 7.268], [-7.081, 9.293, 7.268], [-4.911, 4.795, 7.268], [-11.854, 13.34, 7.268], [-9.685, 8.843, 7.268], [-14.458, 12.891, 7.268], [-3.209, 2.841, 7.0], [-7.982, 6.889, 7.0], [-0.171, 8.238, 7.0], [-12.756, 10.937, 7.0], [-4.945, 12.286, 7.0], [-2.775, 7.788, 7.0], [-0.605, 3.291, 7.0], [-9.718, 16.334, 7.0], [-7.548, 11.836, 7.0], [-5.378, 7.339, 7.0], [-12.322, 15.884, 7.0], [-10.152, 11.386, 7.0], [1.999, 3.741, 7.0]]}, "structure_after_dft": {"cell_A": [[5.642, 5.847, 0.0], [-16.925, 11.693, 0.0], [0.0, 0.0, 28.902]], "symbols": ["Se", "Se", "Pd", "Pd", "Se", "Se", "Se", "Se", "Pd", "Pd", "Se", "Se", "Se", "Se", "Pd", "Pd", "Se", "Se", "Se", "Se", "Pd", "Pd", "Se", "Se", "Se", "Se", "Pd", "Pd", "Se", "Se", "Ru", "Ru", "Ru", "Ru", "Ru", "Ru", "Ru", "Ru", "Ru", "Ru", "Ru", "Ru", "Ru", "Ru", "Ru", "Ru", "Ru", "Ru", "Ru", "Ru", "Ru", "Ru", "Ru", "Ru", "Ru", "Ru", "Ru", "Ru", "Ru", "Ru", "Ru", "Ru", "Ru", "Ru", "Ru", "Ru", "Ru", "Ru", "Ru", "Ru", "Ru", "Ru", "Ru", "Ru", "Ru", "Ru", "Ru", "Ru", "Ru", "Ru", "Ru", "Ru", "Ru", "Ru", "Ru", "Ru", "Ru", "Ru", "Ru", "Ru", "Ru", "Ru", "Ru", "Ru", "Ru", "Ru", "Ru", "Ru", "Ru", "Ru", "Ru", "Ru", "Ru", "Ru", "Ru", "Ru", "Ru", "Ru", "Ru", "Ru", "Ru", "Ru", "Ru", "Ru", "Ru", "Ru", "Ru", "Ru", "Ru", "Ru", "Ru", "Ru", "Ru", "Ru", "Ru", "Ru", "Ru", "Ru", "Ru", "Ru", "Ru", "Ru", "Ru", "Ru", "Ru", "Ru", "Ru", "Ru", "Ru", "Ru", "Ru", "Ru", "Ru", "Ru", "Ru", "Ru", "Ru", "Ru", "Ru", "Ru", "Ru", "Ru", "Ru", "Ru", "Ru", "Ru", "Ru", "Ru", "Ru", "Ru", "Ru", "Ru", "Ru", "Ru", "Ru", "Ru", "Ru", "Ru", "Ru", "Ru", "Ru", "Ru", "Ru", "Ru", "Ru", "Ru", "Ru", "Ru", "Ru", "Ru", "Ru", "Ru", "Ru", "Ru", "Ru", "Ru"], "positions_A": [[-21.297, 27.57, 19.563], [-21.068, 30.308, 21.411], [-19.362, 29.118, 19.773], [-14.754, 31.18, 20.137], [-19.374, 32.091, 19.052], [-16.878, 29.905, 19.515], [-15.879, 21.418, 21.866], [-15.486, 23.757, 21.718], [-14.172, 22.205, 20.273], [-10.979, 26.066, 19.766], [-14.205, 25.92, 19.472], [-12.358, 23.592, 19.106], [-15.407, 27.839, 21.937], [-13.903, 29.585, 21.796], [-14.738, 28.366, 19.566], [-10.939, 30.856, 19.821], [-12.714, 32.576, 20.038], [-11.925, 28.642, 19.081], [-10.234, 15.05, 21.852], [-9.7, 18.56, 21.803], [-9.801, 16.734, 19.933], [-5.126, 19.951, 19.536], [-8.011, 19.911, 19.234], [-7.006, 17.194, 19.418], [-10.609, 20.754, 21.684], [-9.605, 24.282, 20.755], [-9.542, 22.056, 19.824], [-4.958, 25.291, 19.543], [-7.543, 25.987, 19.322], [-6.732, 22.577, 19.443], [2.997, 5.453, 17.586], [-1.763, 9.467, 17.585], [0.472, 4.993, 17.541], [-6.448, 13.526, 17.541], [-4.36, 9.028, 17.558], [-2.222, 4.508, 17.569], [0.037, 0.053, 17.525], [-9.154, 13.012, 17.562], [-6.913, 8.598, 17.709], [-4.735, 4.076, 17.542], [-11.715, 12.616, 17.553], [-9.524, 8.138, 17.518], [-14.342, 12.201, 17.743], [2.561, 7.954, 17.237], [-7.85, 6.195, 17.296], [-0.016, 7.536, 17.246], [-12.628, 10.234, 17.238], [-4.819, 11.553, 17.257], [-2.649, 7.059, 17.3], [-0.494, 2.561, 17.217], [-9.588, 15.6, 17.299], [-7.414, 11.093, 17.216], [-5.251, 6.629, 17.212], [-12.207, 15.194, 17.375], [-10.037, 10.652, 17.246], [2.09, 3.049, 17.237], [4.139, 6.716, 15.555], [-6.277, 4.917, 15.555], [1.535, 6.266, 15.555], [-11.05, 8.964, 15.555], [-3.239, 10.314, 15.555], [-1.069, 5.816, 15.555], [1.101, 1.319, 15.555], [-8.012, 14.361, 15.555], [-5.843, 9.864, 15.555], [-3.673, 5.366, 15.555], [-10.616, 13.911, 15.555], [-8.446, 9.414, 15.555], [-13.22, 13.462, 15.555], [-1.97, 3.413, 15.222], [-6.744, 7.46, 15.222], [1.067, 8.809, 15.222], [-11.518, 11.508, 15.222], [-9.348, 7.01, 15.222], [-1.536, 8.36, 15.222], [0.633, 3.862, 15.222], [-14.122, 11.058, 15.222], [-6.31, 12.407, 15.222], [-4.14, 7.91, 15.222], [-11.084, 16.455, 15.222], [-8.914, 11.958, 15.222], [3.237, 4.312, 15.222], [-0.402, 2.188, 13.475], [-5.176, 6.236, 13.475], [2.636, 7.585, 13.475], [-9.949, 10.283, 13.475], [-7.78, 5.786, 13.475], [0.032, 7.135, 13.475], [2.202, 2.638, 13.475], [-12.553, 9.834, 13.475], [-4.742, 11.183, 13.475], [-2.572, 6.685, 13.475], [-9.515, 15.23, 13.475], [-7.346, 10.733, 13.475], [-12.119, 14.781, 13.475], [-0.87, 4.731, 13.138], [-5.643, 8.779, 13.138], [-3.473, 4.282, 13.138], [-10.417, 12.827, 13.138], [-8.247, 8.329, 13.138], [-0.436, 9.678, 13.138], [1.734, 5.181, 13.138], [-13.021, 12.377, 13.138], [-10.851, 7.88, 13.138], [-3.04, 9.229, 13.138], [-15.624, 11.927, 13.138], [-7.813, 13.276, 13.138], [4.338, 5.631, 13.138], [0.699, 3.507, 11.416], [-4.075, 7.554, 11.416], [-1.905, 3.057, 11.416], [-8.849, 11.602, 11.416], [-6.679, 7.105, 11.416], [1.133, 8.454, 11.416], [3.302, 3.957, 11.416], [-11.452, 11.152, 11.416], [-9.282, 6.655, 11.416], [-1.471, 8.004, 11.416], [-14.056, 10.703, 11.416], [-6.245, 12.052, 11.416], [-11.018, 16.099, 11.416], [0.231, 6.05, 11.084], [-4.542, 10.098, 11.084], [-2.373, 5.6, 11.084], [-9.316, 14.146, 11.084], [-7.146, 9.648, 11.084], [-4.976, 5.151, 11.084], [2.835, 6.5, 11.084], [-11.92, 13.696, 11.084], [-9.75, 9.198, 11.084], [-1.939, 10.548, 11.084], [-14.524, 13.246, 11.084], [-12.354, 8.749, 11.084], [-0.203, 1.103, 11.084], [1.8, 4.826, 9.314], [-2.974, 8.873, 9.314], [-0.804, 4.376, 9.314], [-7.748, 12.921, 9.314], [-5.578, 8.424, 9.314], [-3.408, 3.926, 9.314], [4.403, 5.275, 9.314], [-10.352, 12.471, 9.314], [-8.182, 7.974, 9.314], [-0.37, 9.323, 9.314], [-12.955, 12.021, 9.314], [-10.786, 7.524, 9.314], [-15.559, 11.572, 9.314], [1.332, 7.369, 9.004], [-3.442, 11.417, 9.004], [-1.272, 6.919, 9.004], [-13.857, 9.618, 9.004], [-6.045, 10.967, 9.004], [-3.876, 6.47, 9.004], [-1.706, 1.972, 9.004], [-10.819, 15.015, 9.004], [-8.649, 10.517, 9.004], [-6.479, 6.02, 9.004], [-13.423, 14.565, 9.004], [-11.253, 10.068, 9.004], [0.898, 2.422, 9.004], [2.9, 6.144, 7.313], [-1.873, 10.192, 7.313], [0.296, 5.695, 7.313], [-6.647, 14.24, 7.313], [-4.477, 9.742, 7.313], [-2.307, 5.245, 7.313], [-0.137, 0.748, 7.313], [-9.251, 13.79, 7.313], [-7.081, 9.293, 7.313], [-4.911, 4.795, 7.313], [-11.854, 13.34, 7.313], [-9.685, 8.843, 7.313], [-14.458, 12.891, 7.313], [-3.209, 2.841, 7.033], [-7.982, 6.889, 7.033], [-0.171, 8.238, 7.033], [-12.756, 10.937, 7.033], [-4.945, 12.286, 7.033], [-2.775, 7.788, 7.033], [-0.605, 3.291, 7.033], [-9.718, 16.334, 7.033], [-7.548, 11.836, 7.033], [-5.378, 7.339, 7.033], [-12.322, 15.884, 7.033], [-10.152, 11.386, 7.033], [1.999, 3.741, 7.033]]}}], "notes_on_the_results": {"notes": ["in the second cell, the atoms of the sheet's lowest plane lie from 1.47 to 2.46 Å over the contact's top plane, and the barriers are means over places that differ by up to 0.33 eV", "a bond in the sheet has changed by over 10%, so the barriers only say where the free sheet's edges would lie"]}, "run_times": ["starting structure from the learned potential PET-MAD, 2 runs (160 to 186 atoms): 211 to 223 s each on 16 vCPUs (AMD EPYC).", "r²SCAN+rVV10 relaxation in our DFT code, 5 runs (160 to 186 atoms): 1,556 to 6,399 s each on 60 vCPUs (AMD EPYC, Intel Xeon).", "r²SCAN+rVV10 single point in our DFT code, 2 runs (160 to 186 atoms): 468 to 695 s each on 60 vCPUs (AMD EPYC).", "r²SCAN+rVV10 single points on the whole and its two parts in our DFT code, 2 runs (160 to 186 atoms): 417 to 546 s each on 60 vCPUs (AMD EPYC)."]}